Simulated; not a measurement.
{"formula": "BiZn2ScO6", "space_group": "R3", "property": "refractive index and optical absorption", "method": {"name": "r²SCAN by independent particles, moved to HSE06's gap, without excitons, local fields, phonons or spin–orbit coupling", "program": "dft", "known_error": "In our tests on 54 crystals with direct gaps over 1.2 eV, it missed the refractive index measured below the gap by 3% on average, while Abbe numbers were about a quarter too high, and absorption near the edge was often only half the measured."}, "notes": ["If p, d or f levels of Bi form a band edge, spin–orbit coupling mixes them, which can brighten a weak or forbidden transition, though not one that parity forbids.", "The onsets share the error of HSE06's gap. In our tests on 31 oxides and halides of Zn, Cd, Ga, In, Ge, Sn or Sb, HSE06's gap was nearly always narrower than the measured one, by 0.55 eV on average.", "The remaining notes are on the crystal's structure and ground state.", "The gap of an oxide of Zn, Cd, In or tetravalent Sn in r²SCAN is often half the real one."], "values": {"refractive_index_at_long_wavelengths": 2.13, "electronic_permittivity": 4.55, "refractive_index_at_589_nm": 2.22, "refractive_index_at_589_nm_by_polarisation": {"across c": 2.23, "along c": 2.18}, "birefringence_at_long_wavelengths": 0.048, "birefringence_at_589_nm": 0.051, "abbe_number": 16, "onset_of_direct_absorption_at_1_per_μm_eV": 3.4, "onset_above_band_gap_eV": 0.48, "onset_of_direct_absorption_at_10_per_μm_eV": 3.72, "direct_absorption_at_589_nm_per_μm": 0, "efficiency_of_an_ideal_solar_cell_0.5_μm_thick_by_direct_absorption_percent": 2.4}, "structure": {"cell": {"a": 5.319, "c": 14.277}, "sites": [["Bi", "3a", 0, 0, 0], ["Zn", "3a", 0, 0, 0.2152], ["Zn", "3a", 0, 0, 0.7145], ["Sc", "3a", 0, 0, 0.497], ["O", "9b", 0.0047, 0.3064, 0.5977], ["O", "9b", 0.0034, 0.6976, 0.0974]], "relaxed_in": "r²SCAN", "starting_structure": "a calculated one from the Alexandria database"}, "ground_state": {"method": "r²SCAN", "program": "dft", "energy_above_hull_meV_per_atom": 32, "magnetic_order": "none"}, "notes_on_the_results": {"notes": ["Every transition is moved up by 1.13 eV, which makes the least direct gap 2.93 eV, as in HSE06. That is also its band gap, to within 0.02 eV.", "The transition across r²SCAN's least direct gap, at Γ, is weak: its Kane energy 2|p|²/m is 0.10 eV, as a mean over polarisations (0.15 across c and 0.00 along c). That is summed over the 2 transitions within about 0.03 eV of the lowest. The first transition at that point whose mean Kane energy is 1 eV or more lies 0.50 eV higher.", "Direct absorption that is under 1 per μm, but can still matter in a thick piece, begins at the least direct gap of 2.93 eV.", "The polarisations' onsets lie close together: their spread, from where one reaches 1 per μm to where all do, is 0.02 eV.", "Up to 10 eV, the mean ε₂, smoothed by 0.1 eV, has peaks of 3.7 at 4.2 eV, 1.8 at 5.9 eV, 6.1 at 7.1 eV and 5.7 at 9.1 eV.", "Sunlight (AM1.5G) offers 2.3 mA/cm² above the band gap of 2.92 eV, of which a film 500 nm thick on a mirror, with no reflection at its front, absorbs 1.0. With only the radiative loss of a perfect absorber with that gap, a film's efficiency would be 2.4%."]}, "run_times": {"this_property": ["HSE06 single point with band energies, 2 runs (10 atoms, 98 k-points): 25 s (bands at 2 k-points) and 28 s (bands at 1 k-point) on 16 vCPUs (AMD EPYC).", "r²SCAN single point with independent-particle optics (10 atoms, 162 k-points, 81-point k-mesh for the optics, 76 bands, k·p interpolation between the k-points): 38 s on 4 vCPUs (AMD EPYC).", "r²SCAN single point with independent-particle optics (10 atoms, 162 k-points, 1 k-point for the optics, 20 empty bands): 19 s on 4 vCPUs (AMD EPYC).", "Together these used 18 vCPU-minutes."]}}